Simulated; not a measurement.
{"formula": "C6H5O7PSSn2", "space_group": "P-1", "property": "Mössbauer parameters", "of": {"nucleus": "119Sn"}, "method": {"name": "r²SCAN+rVV10", "program": "dft", "known_error": "In our tests its isomer shifts missed 27 measured ones by 0.12 mm/s on average, and its splittings were typically a quarter off, and too large for tin(II)."}, "notes": ["The parameters are for atoms at rest. Velocities are for the γ ray of 23.87 keV. The splitting has the sign of eQVzz, for the excited level's tabulated quadrupole moment Q of −132 mb (Stone, IAEA, INDC(NDS)-0833, 2021). A site's number counts its element's sites in the structure's order.", "The isomer shift is against CaSnO₃ or SnO₂, from the density at the nucleus by a straight line that is fitted to the measured shifts of 27 sites. How well it ranks similar crystals hasn't been tested.", "Spin–orbit coupling is left out, which can move the gradients at and beside Sn. In our tests it moved some heavy elements' by next to nothing, and Bi's in Bi₂Se₃ by over half.", "The remaining notes are on the crystal's structure and ground state.", "The gap in r²SCAN+rVV10 is typically 20 to 30% too narrow, by our tests."], "structure": {"cell": {"a": 6.904, "b": 8.318, "c": 9.978, "alpha": 81.28, "beta": 87.04, "gamma": 75.29}, "sites": [["Sn", "2i", 0.1385, 0.1167, 0.3516], ["Sn", "2i", 0.3127, 0.3425, 0.5777], ["H", "2i", 0.0566, 0.6998, 0.4522], ["H", "2i", 0.1578, 0.8957, 0.1313], ["H", "2i", 0.2683, 0.4335, 0.9655], ["H", "2i", 0.2554, 0.0392, 0.9113], ["H", "2i", 0.3757, 0.5744, 0.7479], ["C", "2i", 0.2046, 0.6576, 0.0593], ["C", "2i", 0.2036, 0.8267, 0.0464], ["C", "2i", 0.2664, 0.5654, 0.9531], ["C", "2i", 0.2589, 0.9067, 0.9238], ["C", "2i", 0.3168, 0.8165, 0.8147], ["C", "2i", 0.3239, 0.6457, 0.831], ["P", "2i", 0.3756, 0.9223, 0.6532], ["O", "2i", 0.0586, 0.2973, 0.4867], ["O", "2i", 0.0901, 0.3476, 0.7706], ["O", "2i", 0.1461, 0.3858, 0.1981], ["O", "2i", 0.2112, 0.9316, 0.5522], ["O", "2i", 0.2428, 0.5871, 0.3222], ["O", "2i", 0.3995, 0.0917, 0.6803], ["O", "2i", 0.4218, 0.1812, 0.3972], ["S", "2i", 0.1221, 0.5612, 0.2146]], "relaxed_in": "r²SCAN+rVV10", "starting_structure": "a measured one from the Crystallography Open Database"}, "values": {"sites": {"Sn1": {"isomer_shift_mm_per_s": 3.46, "quadrupole_splitting_mm_per_s": 2.35, "Vzz_1e21_V_per_m2": -28.3, "asymmetry": 0.1, "Vzz_axis": "at 22° to its shortest bond (to O)"}, "Sn2": {"isomer_shift_mm_per_s": 3.42, "quadrupole_splitting_mm_per_s": 2.23, "Vzz_1e21_V_per_m2": -26.3, "asymmetry": 0.38, "Vzz_axis": "at 52° to its shortest bond (to O)"}}, "mean_isomer_shift_mm_per_s": 3.44}, "ground_state": {"method": "r²SCAN+rVV10", "program": "dft", "energy_above_hull_meV_per_atom": 237, "magnetic_order": "none"}, "notes_on_the_results": {"notes": ["By Löwdin's projections, Sn1's valence shell holds 1.77 s and 1.26 p electrons, of which the p orbital along the axis of Vzz holds 0.61 electrons, and the two across it 0.33 each on average; Sn2's valence shell holds 1.75 s and 1.26 p electrons, of which the p orbital along the axis of Vzz holds 0.61 electrons, and the two across it 0.32 each on average. These counts move charge from anions to cations, so they compare only between sites with like neighbours, and to about 0.03 electron. In our tests such counts followed large changes of a gradient, but not always those of about 10%. In a few test crystals an s electron was worth about +3.6 mm/s of shift, and a p electron −0.4."]}, "run_times": {"this_property": ["r²SCAN+rVV10 single point with electric field gradients (44 atoms, 80 k-points): 25 s on 16 vCPUs (AMD EPYC).", "r²SCAN+rVV10 single point (44 atoms, 80 k-points): 41 s on 16 vCPUs (AMD EPYC).", "Together these used 18 vCPU-minutes."]}}